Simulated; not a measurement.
{"formula": "C13H8BrNOS", "space_group": "P2_1", "property": "band gap", "method": {"name": "HSE06, without phonons or spin–orbit coupling, but for the values that name the coupling", "program": "dft", "known_error": ""}, "notes": ["Coordinates of k are in the reciprocal axes of the conventional cell."], "values": {"band_gap_eV": 3.37, "gap_type": "direct", "valence_top_at": "zone-boundary point k = (0.5, 0.5, 0)", "conduction_bottom_at": "zone-boundary point k = (0.5, 0.5, 0)", "least_direct_gap_eV": 3.37, "band_gap_with_spin_orbit_eV": 3.37}, "structure": {"cell": {"a": 7.44, "b": 3.908, "c": 19.058, "beta": 94.67}, "sites": [["C", "2a", 0.021, 0.02, 0.0945], ["C", "2a", 0.0473, 0.3678, 0.3557], ["C", "2a", 0.0573, 0.2064, 0.421], ["C", "2a", 0.0781, 0.3665, 0.7713], ["C", "2a", 0.0996, 0.809, 0.2126], ["C", "2a", 0.1472, 0.887, 0.1447], ["C", "2a", 0.1541, 0.5751, 0.8875], ["C", "2a", 0.2056, 0.5, 0.8209], ["C", "2a", 0.2049, 0.4945, 0.3303], ["C", "2a", 0.2216, 0.1629, 0.4606], ["C", "2a", 0.2379, 0.6905, 0.2662], ["C", "2a", 0.3684, 0.4323, 0.3695], ["C", "2a", 0.3814, 0.2648, 0.4335], ["H", "2a", 0.0653, 0.6068, 0.5596], ["H", "2a", 0.0589, 0.0801, 0.0423], ["H", "2a", 0.082, 0.8879, 0.674], ["H", "2a", 0.1179, 0.3249, 0.7187], ["H", "2a", 0.2254, 0.0461, 0.5122], ["H", "2a", 0.2841, 0.8411, 0.1315], ["H", "2a", 0.3422, 0.5455, 0.8075], ["H", "2a", 0.5113, 0.2136, 0.4613], ["O", "2a", 0.3326, 0.3104, 0.6394], ["N", "2a", 0.4063, 0.769, 0.2594], ["S", "2a", 0.4528, 0.064, 0.6803], ["Br", "2a", 0.3296, 0.759, 0.9548]], "relaxed_in": "r²SCAN+rVV10", "starting_structure": "a measured one from the Crystallography Open Database"}, "ground_state": {"method": "r²SCAN+rVV10", "program": "dft", "energy_above_hull_meV_per_atom": 317, "band_gap_eV": 2.48, "magnetic_order": "none"}, "notes_on_the_results": {"notes": ["The conduction bands are as low at Γ, to within 0.01 eV.", "Spin–orbit coupling doesn't change the gap in r²SCAN on this structure, and so is taken not to change HSE06's."]}, "run_times": {"this_property": ["HSE06 single point with band energies (50 atoms, 18 k-points, bands at 6 k-points): 42 s on 16 vCPUs (AMD EPYC).", "r²SCAN single point, 2 runs (50 atoms): 11 s (18 k-points) and 21 s (80 k-points) on 16 vCPUs (AMD EPYC).", "r²SCAN single point with band energies, 2 runs (50 atoms, 18 k-points): 17 s (bands at 22 k-points) and 28 s (bands at 54 k-points) on 16 vCPUs (AMD EPYC).", "r²SCAN+SOC single point with band energies (50 atoms, 18 k-points, with a search for the band edges over many further k-points): 2.6 min on 16 vCPUs (AMD EPYC).", "Together these used 74 vCPU-minutes.", "Of these, the runs added for a study of the band edges with spin–orbit coupling (methods run: r²SCAN, r²SCAN+SOC) used 63 vCPU-minutes.", "A calculation may also rest on runs that weren't added for it."]}}